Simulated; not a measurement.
{"formula": "BaNbNiAs2", "space_group": "I-4m2", "property": "magnetic ground state among collinear orders", "method": {"name": "r²SCAN", "program": "dft", "known_error": "On metals with no moment on V to Ni or in an f shell in our tests, it told rightly whether a magnet has a net moment or is an antiferromagnet in 4 of 7, gave moments to 7 of 18 that have no magnetic order, and made weak magnets' moments several times too large. Its competing phases and elements may have used any of our builds. Put on one zero, their energies agreed within 0.13 meV per atom in nine of ten, but about one magnetic run in fifty ended in another state."}, "notes": ["The moments are spins alone, and a site's is that within a sphere whose radius is about 0.4 of its atom's shortest bond."], "caution": "Some of these results are doubtful; see the notes after them.", "structure": {"cell": {"a": 4.033, "c": 13.69}, "sites": [["Ba", "2a", 0, 0, 0], ["Nb", "2c", 0, 0.5, 0.25], ["Ni", "2d", 0, 0.5, 0.75], ["As", "4e", 0, 0, 0.3587]], "relaxed_in": "r²SCAN", "starting_structure": "a calculated one from the Alexandria database"}, "values": {"magnetic_order": "antiferromagnetic", "kind_of_order_is_decided_in_this_method": false, "net_moment_μB_per_formula_unit": 0.0, "site_moments_μB": {"Nb": [0.4, -0.4], "Ni": [0.08, -0.08]}, "list_of_orders": [{"order": "the ground state's order (spins opposed in all of the Nb–Nb pairs at 7.42 Å)", "energy_meV_per_magnetic_atom": -0.6}, {"order": "parallel spins (0.3 μB on Nb)", "energy_meV_per_magnetic_atom": 0}, {"order": "no moments", "energy_meV_per_magnetic_atom": 14.2}]}, "ground_state": {"method": "r²SCAN", "program": "dft", "energy_above_hull_meV_per_atom": 39}, "notes_on_the_results": {"notes": ["By their coarse meshes of k-points, the list's energies can be several meV off.", "The magnetic order is undecided, since the lowest states are too close to rank with confidence. One of them has a net moment of 0.6 μB per formula unit, and the values are for another. Spins are parallel out to 5.70 Å, and opposed in all of the Nb–Nb pairs at 7.42 Å and in none at 8.07 Å. The spins form alternating (001) layers, 6.8 Å apart. DFT often gives a metal weak moments that the real one lacks, so this one's may not be real.", "This is the lowest state found from six collinear starts. The list's distances and energies, per Nb, are from rougher runs with fewer k-points, on the structure relaxed from parallel spins. With the full k-points, and relaxed only where that promised a gain, this state lies 2.9 meV per Nb below parallel spins. Relaxing this order promised next to no gain, so its structure is the one to which the parallel start relaxed."]}}